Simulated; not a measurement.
{"formula": "RbPbCu2F8", "space_group": "I-4", "property": "band gap", "method": {"name": "HSE06, without phonons or spin–orbit coupling", "program": "dft", "known_error": "In our tests on 44 magnetic insulators of 3d metals, HSE06 missed the measured gap, mostly an edge of absorption, by 0.7 eV on average, and was usually too wide."}, "notes": ["The least direct gap is taken within one spin.", "Spin–orbit coupling, which is left out, may narrow or close this gap.", "In our tests on 186 insulators with lead, it took 0.3 eV off the gap in the median, and up to 1.4.", "HSE06 with spin–orbit coupling isn't set up here for magnets.", "Coordinates of k are in the reciprocal axes of the conventional cell.", "The remaining notes are on the crystal's structure and ground state.", "Without a U, r²SCAN can turn an insulating oxide or halide with moments into a metal.", "r²SCAN can give a metal moments that are too large, or that the real one lacks, and can choose the wrong order."], "caution": "The crystal's structure or ground state is in some doubt; see the notes after the results.", "structure": {"cell": {"a": 5.925, "c": 9.822}, "sites": [["Rb", "2a", 0, 0, 0], ["Pb", "2c", 0, 0.5, 0.25], ["Cu", "2b", 0, 0, 0.5], ["Cu", "2d", 0, 0.5, 0.75], ["F", "8g", 0.0087, 0.2991, 0.4864], ["F", "8g", 0.1563, 0.226, 0.7586]], "relaxed_in": "r²SCAN", "starting_structure": "a calculated one from the Alexandria database"}, "values": {"band_gap_eV": 0.1, "gap_type": "indirect", "valence_top_at": "zone-boundary point k = (0.5, 0.5, 0.5)", "conduction_bottom_at": "Γ", "least_direct_gap_eV": 1.2, "least_direct_gap_at": "zone-boundary point k = (0.5, 0.5, 0.5)", "band_gap_with_spin_orbit_eV": null, "sizes_of_the_largest_moments_within_atomic_spheres_μB": {"Cu": 0.8}}, "ground_state": {"method": "r²SCAN", "program": "dft", "energy_above_hull_meV_per_atom": 94, "band_gap_eV": 0.0, "band_gap_with_spin_orbit_eV": 0.0, "magnetic_order": "ferromagnetic", "kind_of_order_is_decided_in_this_method": false}, "notes_on_the_results": {"notes": ["Both edges belong to the majority spin.", "The remaining notes are on the crystal's structure and ground state.", "The magnetic order is undecided, since the lowest states are too close to rank with confidence."]}, "run_times": {"this_property": ["HSE06 single point with band energies, 3 runs (12 atoms, 5×5×5 k-mesh, spin-polarised): from 98 s (bands at 7 k-points) to 2.6 min (bands at 4 k-points) on 16 vCPUs (Intel Xeon), summing to 5.9 min.", "PBEsol+U single point, 2 runs (12 atoms, 16 k-points, spin-polarised): 7 to 10 s each on 4 vCPUs (Intel Xeon).", "PBEsol+U search for the lowest filling of the orbitals (12 atoms, 16 k-points, spin-polarised, light settings): 21 s on 4 vCPUs (Intel Xeon).", "Together these used 97 vCPU-minutes."]}}